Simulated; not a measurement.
{"formula": "Rb2TlVOF5", "space_group": "I4mm", "property": "magnetic ordering temperature, exchange couplings and magnons", "method": {"name": "r²SCAN+U (U = 1 eV on V) fit to collinear orders' energies, with a classical Monte Carlo", "program": "The DFT code and UppASD 6.0.2", "known_error": "On oxides and fluorides with a U it was mostly too low, and came within a quarter of the measured ordering temperature for 7 of 9 in our first test but only 1 of 11 in a second, where it gave 0.1 to 2 times the measured one, and it was far too high for a ferromagnetic iodide."}, "notes": ["These values belong to the calculated collinear order, which may well not be the real one, and another order would have others.", "The couplings are from the energies of collinear orders, with the relaxed crystal held. 14 runs were made, in cells of up to 40 atoms. The k-meshes have 12 to 36 points.", "The values leave out spin–orbit coupling.", "The remaining notes are on the crystal's structure and ground state.", "In our tests on five chlorides and bromides, the gap in r²SCAN with a U was up to 1.5 eV too narrow. We have tested no fluoride, whose gap may be several eV too narrow.", "r²SCAN+U can choose the wrong magnetic order, or give one to a crystal that really has none.", "A U can give moments to a compound with one d electron that really has none, as it does the metal SrVO₃, and VO₂, whose ions really pair."], "caution": "The crystal's structure or ground state is in some doubt; see the notes after the results.", "structure": {"cell": {"a": 6.404, "c": 8.982}, "sites": [["Rb", "4b", 0, 0.5, 0], ["Tl", "2a", 0, 0, 0.2431], ["V", "2a", 0, 0, 0.7533], ["O", "2a", 0, 0, 0.9364], ["F", "2a", 0, 0, 0.5275], ["F", "8c", 0.2119, 0.2119, 0.726]], "relaxed_in": "r²SCAN+U (U = 1 eV on V)", "starting_structure": "a calculated one from the Alexandria database"}, "values": {"curie_temperature_K": null}, "ground_state": {"method": "r²SCAN+U", "program": "dft", "energy_above_hull_meV_per_atom": 29, "magnetic_order": "ferromagnetic", "kind_of_order_is_decided_in_this_method": false}, "notes_on_the_results": {"notes": ["They are fitted to E = −Σ J e·e over pairs of unit vectors, so a positive J favours parallel spins. There are 4 couplings, out to 9.1 Å, which take in those of longer bonds. The fit misses the energies by 0.00 meV per spin, where those energies span 0.05 meV per spin. The spins are V 1.0 μB, by the orders' net moments.", "No coupling reaches 0.01 meV, so its spins are as good as free, and there are no values.", "The remaining notes are on the crystal's structure and ground state.", "The magnetic order is undecided, since the lowest states are too close to rank with confidence.", "The gap depends on the order: in r²SCAN+U and on the same k-points, another state, with opposed spins and no net moment, has a gap that is 0.06 eV wider."]}, "run_times": {"this_property": ["r²SCAN+U single point, 10 runs (spin-polarised): from 30 s (20 atoms, 32 k-points) to 90 s (40 atoms, 16 k-points) on 4 vCPUs (Intel Xeon), summing to 8.5 min.", "r²SCAN+U single point, 4 runs (40 atoms, spin-polarised): from 16 s to 32 s (both of those: 12 k-points) on 16 vCPUs (Intel Xeon), summing to 1.7 min.", "Together these used 62 vCPU-minutes."]}}